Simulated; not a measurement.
{"formula": "W18O49", "space_group": "P2/m", "property": "relaxed structure and ground state", "method": {"name": "RPBE", "program": "dft", "in_general": "The crystal is relaxed with density functional theory in a plane-wave PAW code, using RPBE, a GGA functional, with spin. DFT starts from a learned potential's guess (PET-MAD or PET-OMat) where that lies near the starting structure, and from the starting structure too where the guess goes far. A few collinear magnetic orders are tried wherever a moment survives, and the relaxation keeps the starting symmetry unless such an order lowers it. All this is at 0 K, for perfectly ordered crystals, without zero-point energy, spin–orbit coupling, a Hubbard U or long-range dispersion forces.", "caveats": ["This is the oxide that is also written WO₂.₇₂."]}, "values": {"volume_Å3_per_atom": 13.72, "density_g_per_cm3": 7.39, "formation_energy_eV_per_atom": -1.994, "band_gap_eV": 0.0, "magnetic_order": "none"}, "structure": {"cell": {"a": 14.276, "b": 3.83, "c": 17.969, "beta": 110.68}, "sites": [["W", "2m", 0.0236, 0, 0.7755], ["W", "2m", 0.0704, 0, 0.5724], ["W", "2m", 0.1234, 0, 0.0864], ["W", "2m", 0.2019, 0, 0.4125], ["W", "2m", 0.2456, 0, 0.7559], ["W", "2m", 0.284, 0, 0.9535], ["W", "2m", 0.3529, 0, 0.2775], ["W", "2m", 0.3676, 0, 0.6268], ["W", "2m", 0.4937, 0, 0.8579], ["O", "1a", 0, 0, 0], ["O", "2m", 0.0368, 0, 0.1506], ["O", "2m", 0.0835, 0, 0.4635], ["O", "2m", 0.092, 0, 0.3128], ["O", "2m", 0.0975, 0, 0.6941], ["O", "2m", 0.1747, 0, 0.8412], ["O", "2m", 0.2057, 0, 0.0153], ["O", "2m", 0.236, 0, 0.1875], ["O", "2m", 0.2242, 0, 0.6363], ["O", "2m", 0.2906, 0, 0.3568], ["O", "2m", 0.3046, 0, 0.5172], ["O", "2m", 0.3543, 0, 0.8685], ["O", "2m", 0.3813, 0, 0.7444], ["O", "2m", 0.42, 0, 0.1948], ["O", "2m", 0.411, 0, 0.0367], ["O", "2m", 0.4973, 0, 0.3535], ["O", "2n", 0.031, 0.5, 0.7769], ["O", "2n", 0.0728, 0.5, 0.5757], ["O", "2n", 0.1271, 0.5, 0.0868], ["O", "2n", 0.198, 0.5, 0.4159], ["O", "2n", 0.2456, 0.5, 0.757], ["O", "2n", 0.2845, 0.5, 0.9493], ["O", "2n", 0.3586, 0.5, 0.2808], ["O", "2n", 0.3638, 0.5, 0.629], ["O", "2n", 0.4871, 0.5, 0.8604]], "relaxed_in": "RPBE", "starting_structure": "a calculated one from the Materials Project", "before_relaxation": {"space_group": "P2/m", "cell": {"a": 14.199, "b": 3.859, "c": 18.287, "beta": 109.71}, "sites": [["W", "2m", 0.0254, 0, 0.7766], ["W", "2m", 0.083, 0, 0.5834], ["W", "2m", 0.1252, 0, 0.0849], ["W", "2m", 0.1921, 0, 0.4176], ["W", "2m", 0.2537, 0, 0.7605], ["W", "2m", 0.2865, 0, 0.9506], ["W", "2m", 0.3449, 0, 0.2797], ["W", "2m", 0.3725, 0, 0.6277], ["W", "2m", 0.4998, 0, 0.8568], ["O", "1a", 0, 0, 0], ["O", "2m", 0.0289, 0, 0.146], ["O", "2m", 0.0738, 0, 0.4687], ["O", "2m", 0.0862, 0, 0.312], ["O", "2m", 0.105, 0, 0.6998], ["O", "2m", 0.1756, 0, 0.8413], ["O", "2m", 0.2067, 0, 0.0231], ["O", "2m", 0.2267, 0, 0.1898], ["O", "2m", 0.2336, 0, 0.6398], ["O", "2m", 0.2896, 0, 0.3589], ["O", "2m", 0.3081, 0, 0.5215], ["O", "2m", 0.3619, 0, 0.8711], ["O", "2m", 0.3891, 0, 0.7455], ["O", "2m", 0.4115, 0, 0.1961], ["O", "2m", 0.4145, 0, 0.0414], ["O", "2m", 0.4882, 0, 0.3512], ["O", "2n", 0.0338, 0.5, 0.7772], ["O", "2n", 0.0812, 0.5, 0.5835], ["O", "2n", 0.1251, 0.5, 0.0878], ["O", "2n", 0.1899, 0.5, 0.4208], ["O", "2n", 0.2527, 0.5, 0.7606], ["O", "2n", 0.2853, 0.5, 0.9495], ["O", "2n", 0.3498, 0.5, 0.2793], ["O", "2n", 0.3721, 0.5, 0.6322], ["O", "2n", 0.4906, 0.5, 0.8563]]}}, "measured": ["Measured at an unlisted temperature: a = 14.028 Å, b = 3.783 Å, c = 17.704 Å and β = 110.59° (Lamire et al., Revue de Chimie Minerale 24, 369, 1987; COD 1001678). The relaxed volume is 4.5% larger. In the measured cell, the relaxed fractional coordinates put every atom within 0.07 Å of its measured place."], "notes_on_the_results": {"notes": ["Relaxed W₁₈O₄₉: space group P2/m, 67 atoms in the primitive cell, 13.72 Å³ per atom, 7.39 g/cm³", "Neighbours: W1, W3, W6, W7, W8 and W9 have 6 O at 1.80 to 2.11 Å [WO₆ octahedron, uneven bonds, angles 70 to 107°]. W2 has 6 O at 1.92 to 2.09 Å and 1 W at 2.67 Å [WO₆ octahedron, angles 70 to 99°]. W4 has 6 O (5 at 1.87 to 1.93 and 1 at 2.19 Å) [WO₆ octahedron, uneven bonds, angles 84 to 95°]. W5 has 7 O at 1.91 to 2.11 Å [WO₇ pentagonal bipyramid]. O1, O2, O4, O7, O8, O10, O11, O15, O17, O18, O19, O20, O21, O22, O23, O24 and O25 have 2 W at 1.82 to 2.02 Å (159 to 180° apart). O3, O6, O9 and O12 have 3 W at 2.03 to 2.19 Å. O5 and O13 have 3 W at 2.01 to 2.10 Å. O14 has 2 W at 1.80 and 2.03 Å (166° apart). O16 has 2 W at 1.83 and 2.03 Å (151° apart).", "DFT ends in this structure both from the starting structure and from a learned potential's guess.", "Formation energy: −1.994 eV per atom, from bcc W (space group Im-3m) and O₂ molecules.", "Magnetism: no moments. No lower state came from starting with parallel or opposed spins.", "Band gap (RPBE): none, so it is a metal. Its Fermi level lies about 1.0 eV above a gap of about 0.8 eV, with 10 electrons between them for every 67 atoms. The density of states at the Fermi level, averaged over about 0.1 eV, is 0.20 per eV per atom."]}, "run_times": {"this_calculation": ["The learned potential PET-MAD, first guess at the structure, which DFT may not use (67 atoms): 29 s on 4 vCPUs (Intel Xeon).", "RPBE single point, 26 runs: from 14 s (67 atoms, 24 k-points, light settings) to 8.1 min (134 atoms, 12 k-points, spin-polarised, light settings) on 16 vCPUs, summing to 36 min.", "RPBE relaxation, 3 runs (67 atoms, 7 steps): from 78 s to 1.7 min (both of those: 21 k-points, spin-polarised) on 16 vCPUs, summing to 4.3 min.", "RPBE single point with band energies (67 atoms, 60 k-points, bands at 90 k-points): 72 s on 16 vCPUs (AMD EPYC).", "Together these used 11 vCPU-hours."]}}